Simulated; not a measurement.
{"formula": "Pt2FeGa", "space_group": "P4/mmm", "property": "electric field gradients and quadrupole couplings", "method": {"name": "r²SCAN", "program": "dft", "known_error": "These runs use the DFT code's usual PAW data, as the ground state did."}, "notes": ["The gradients are for atoms at rest. Vzz is the tensor's principal value of largest size. A coupling is the size of eQVzz/h, for the isotope's tabulated quadrupole moment Q (Stone, IAEA, INDC(NDS)-0833, 2021).", "Spin–orbit coupling is left out, which can move the gradients at and beside Pt. In our tests it moved some heavy elements' by next to nothing, and Bi's in Bi₂Se₃ by over half.", "We haven't compared a gradient at Pt with measurement, so the known error doesn't cover it.", "The gradients are those of the magnetic state, whose order, uneven filling of the orbitals or slight distortion can give a site a gradient or an asymmetry that the structure's symmetry forbids. Where it makes a site's atoms differ, the largest is given. An NQR line leaves out the hyperfine field of that order, which would split it.", "The remaining notes are on the crystal's structure and ground state.", "r²SCAN puts the magnetic metals Cr, Fe and Co too low in energy beside many of their compounds, so one that has been made can seem unstable, most of all where that element is among its competing phases.", "r²SCAN can give a metal moments that are too large, or that the real one lacks, and can choose the wrong order."], "caution": "Some of these results are doubtful; see the notes after them.", "structure": {"cell": {"a": 3.937, "c": 3.687}, "sites": [["Pt", "2e", 0, 0.5, 0.5], ["Fe", "1a", 0, 0, 0], ["Ga", "1c", 0.5, 0.5, 0]], "relaxed_in": "r²SCAN", "starting_structure": "a calculated one from the Open Quantum Materials Database"}, "values": {"sites": {"Pt": {"Vzz_1e21_V_per_m2": -17.1, "asymmetry": 0.99}, "Fe": {"Vzz_1e21_V_per_m2": 8.06, "asymmetry": 0.0}, "Ga": {"Vzz_1e21_V_per_m2": -0.01}}}, "ground_state": {"method": "r²SCAN", "program": "dft", "energy_above_hull_meV_per_atom": 69, "magnetic_order": "antiferromagnetic"}, "notes_on_the_results": {"notes": ["By Löwdin's projections in the DFT code, Pt's d orbitals hold 9.02 electrons, and dxy + dx²−y² − (dxz + dyz)/2 − dz² is 0.00, with z along the axis of Vzz. These counts move charge from anions to cations, so they compare only between sites with like neighbours, and to about 0.03 electron. A positive imbalance makes Vzz more positive, but uneven p orbitals, which aren't counted, often outweigh it.", "The gradient at Pt is what is left of large parts that cancel.", "At Fe and Ga, a coarser mesh of k-points may change the gradient by up to a quarter, or by 0.04 × 10²¹ V/m² where it is small.", "At Ga the asymmetry comes out as 0.00, and 69Ga's coupling and highest NQR line as 0.055 and 0.028 MHz. Only Vzz is given as a value, and it shows only that the gradient is near zero, since in a metal so small a one may be mostly the k-mesh's noise.", "Where the asymmetry is near 1, Vzz's sign and axis say little."]}, "run_times": {"this_property": ["r²SCAN single point with electric field gradients (8 atoms, 3,388 k-points, spin-polarised): 90 s on 16 vCPUs (Intel Xeon).", "r²SCAN single point with electric field gradients on a coarser k-mesh as a check (8 atoms, 1,536 k-points, spin-polarised): 89 s on 4 vCPUs (Intel Xeon).", "r²SCAN single point (8 atoms, 1,800 k-points, spin-polarised): 99 s on 16 vCPUs (Intel Xeon).", "Together these used 56 vCPU-minutes."]}}